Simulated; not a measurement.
{"formula": "La2RuAuC", "space_group": "P4/mmm", "property": "plasma frequency and Fermi velocity", "method": {"name": "r²SCAN", "program": "The DFT code and BoltzTraP2 26.3.1", "known_error": "In our tests on 28 metals, its plasma frequencies missed the measured ones by 13% in the median and were mostly too high, most of all in the magnets Fe and FeSn, at 1.7 and 2.6 times the measured."}, "notes": ["BoltzTraP2 interpolated the bands from 180 irreducible k-points. The sums over the Fermi surface are at 300 K, without spin–orbit coupling. The plasma frequency is Drude's, unscreened. All electrons are taken to have one mean free path λ, which isn't calculated. Correlations that make electrons heavier are left out."], "structure": {"cell": {"a": 5.342, "c": 3.885}, "sites": [["La", "2e", 0, 0.5, 0.5], ["Ru", "1a", 0, 0, 0], ["Au", "1c", 0.5, 0.5, 0], ["C", "1b", 0, 0, 0.5]], "relaxed_in": "r²SCAN", "starting_structure": "a calculated one from the Alexandria database"}, "values": {"plasma_frequency_eV": 4.68, "rms_fermi_velocity_1e5_m_per_s": 6.32, "resistivity_times_mean_free_path_1e-16_ohm_m2": 14.6, "lowest_plasma_frequency_eV": 3.97, "highest_plasma_frequency_eV": 5.83, "resistivity_times_mean_free_path_along_best_axis_1e-16_ohm_m2": 9.89, "resistivity_times_mean_free_path_along_worst_axis_1e-16_ohm_m2": 19.1}, "ground_state": {"method": "r²SCAN", "program": "dft", "energy_above_hull_meV_per_atom": 27, "magnetic_order": "none"}, "notes_on_the_results": {"notes": ["The plasma frequency is 3.97 eV in the ab plane and 5.83 along c, with a root mean square of 4.68. On their own k-mesh, these sums have 0.47 states per eV and atom at the Fermi level.", "The resistivity times λ is 19.1 × 10⁻¹⁶ Ω m² in the ab plane and 9.89 along c, with a harmonic mean of 14.6."]}, "run_times": {"this_property": ["r²SCAN single point with band energies, 3 runs (5 atoms, 384 k-points): from 10 s (bands at 80 k-points) to 20 s (bands at 320 k-points) on 4 vCPUs (AMD EPYC), summing to 45 s.", "BoltzTraP2, band interpolation and Boltzmann transport, 2 runs (5 atoms, 5 bands): 6 s (80 irreducible k-points) and 6 s (180 irreducible k-points) on 4 vCPUs (AMD EPYC).", "Together these used 3.8 vCPU-minutes."]}}